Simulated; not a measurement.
{"formula": "LaPdZnSi2", "space_group": "I-4m2", "property": "electric field gradients and quadrupole couplings", "method": {"name": "r²SCAN", "program": "our DFT code", "known_error": "In our tests on 74 crystals, 83 quadrupole couplings of various elements lay typically 10% from the measured ones, and within 25% four times in five, though small ones can be far off."}, "notes": ["The gradients are for atoms at rest. Vzz is the tensor's principal value of largest size. A coupling is the size of eQVzz/h, for the isotope's tabulated quadrupole moment Q (Stone, IAEA, INDC(NDS)-0833, 2021).", "The gradient at Pd is what is left of large parts that cancel. In our repeats of gradients over 0.3 × 10²¹ V/m² that passed our other checks, our DFT code's and VASP's sizes differed by over a quarter at 3 of 36 sites of Pd and 12 of 55 of Pt."], "caution": "Some of these results are doubtful; see the notes after them.", "structure": {"cell": {"a": 4.205, "c": 10.301}, "sites": [["La", "2a", 0, 0, 0], ["Pd", "2c", 0, 0.5, 0.25], ["Zn", "2d", 0, 0.5, 0.75], ["Si", "4e", 0, 0, 0.383]], "relaxed_in": "r²SCAN", "starting_structure": "a calculated one, made by putting other elements into a structure from the Materials Project or the Crystallography Open Database and relaxing it with the learned potential PET-OMat"}, "values": {"sites": {"La": {"Vzz_1e21_V_per_m2": 1.96, "asymmetry": 0.0, "Vzz_axis": "along c", "isotope": "139La", "quadrupole_coupling_size_MHz": 9.78, "highest_NQR_line_MHz": 2.1}, "Pd": {"Vzz_1e21_V_per_m2": -4.35, "asymmetry": 0.0, "isotope": "105Pd", "quadrupole_coupling_size_MHz": 69.4, "highest_NQR_line_MHz": 20.8}, "Zn": {"Vzz_1e21_V_per_m2": -2.27, "asymmetry": 0.0, "isotope": "67Zn", "quadrupole_coupling_size_MHz": 6.69, "highest_NQR_line_MHz": 2.01}, "Si": {"Vzz_1e21_V_per_m2": 1.79, "asymmetry": 0.58}}}, "ground_state": {"method": "r²SCAN", "program": "our DFT code", "energy_above_hull_meV_per_atom": 0, "magnetic_order": "none"}, "notes_on_the_results": {"notes": ["At Pd, Zn and Si, a coarser mesh of k-points may change the gradient by up to a quarter, or by 0.04 × 10²¹ V/m² where it is small."]}, "run_times": {"this_property": ["Our DFT code, r²SCAN single point with electric field gradients, 2 runs (5 atoms): 14 s (2,025 k-points) and 25 s (4,608 k-points) on 4 vCPUs (AMD EPYC)."]}}